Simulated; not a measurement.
{"formula": "Ag4HgGe2S7", "space_group": "Cc", "property": "surface energy and band edges", "of": {"face": "(2 0 -1)", "terminations": ["Ag, with 2 S at 0.52 Å beneath it as cut", "S, with Ge at 0.25 Å beneath it as cut"]}, "method": {"name": "r²SCAN on a slab", "program": "dft"}, "notes": ["The cut breaks 6.5 Ag–S (2.48 to 2.72 Å), 2.2 Ge–S (2.25 to 2.30 Å) and 1.1 Hg–S (2.72 Å) bonds per nm², for the two new faces together.", "The slab's two sides differ, so its energy and stress are their means, and any pair of numbers is in the order of the terminations.", "The slab is bare and stoichiometric. A learned potential (PET-OMat) chose its cut.", "The values leave out spin–orbit coupling.", "The remaining notes are on the crystal's structure and ground state.", "r²SCAN puts Cu's and Ag's filled d levels too high, so such a compound's gap is typically 0.6 to 1.1 eV too narrow, and can close."], "caution": "Some of these results are doubtful; see the notes after them.", "structure": {"cell": {"a": 17.621, "b": 6.818, "c": 10.585, "beta": 92.79}, "sites": [["Ag", "4a", 0, 0.1067, 0], ["Ag", "4a", 0.0644, 0.2815, 0.3645], ["Ag", "4a", 0.2144, 0.3136, 0.0716], ["Ag", "4a", 0.2775, 0.1711, 0.4555], ["Hg", "4a", 0.4293, 0.1648, 0.186], ["Ge", "4a", 0.1385, 0.179, 0.7119], ["Ge", "4a", 0.3487, 0.3291, 0.7844], ["S", "4a", 0.0495, 0.3299, 0.8215], ["S", "4a", 0.1074, 0.1254, 0.1683], ["S", "4a", 0.1638, 0.3384, 0.5404], ["S", "4a", 0.2439, 0.1703, 0.8556], ["S", "4a", 0.3147, 0.3594, 0.2522], ["S", "4a", 0.3902, 0.1855, 0.6122], ["S", "4a", 0.4342, 0.2882, 0.9418]], "relaxed_in": "r²SCAN", "starting_structure": "a calculated one from the Materials Project", "slab": {"atoms": 84, "thickness_A": 20.8, "surface_cell": {"a": 6.82, "b": 13.86, "gamma": 75.8}}}, "values": {"mean_surface_energy_J_per_m2": null, "ionisation_energy_eV": null, "electron_affinity_eV": null}, "ground_state": {"method": "r²SCAN", "program": "dft", "energy_above_hull_meV_per_atom": 3, "magnetic_order": "none"}, "notes_on_the_results": {"notes": ["As cut, the slab has an electric field inside, from a polar cut or from charge that passes between its sides, and it wasn't relaxed. Another termination of this face needn't have one. Such a field tilts a slab's levels, and makes its energy depend on its thickness. So its figures are unreliable, and none is given as a value."], "on_the_method": {"known_error": "None applies, since it gives no value."}}, "run_times": {"this_property": ["The learned potential PET-OMat, first guess at the structure, which DFT may not use (28 atoms): 10 s on 4 vCPUs (AMD EPYC).", "The learned potential PET-OMat, screening and relaxations of candidate slabs, 7 runs: from 80 s (at most 128 atoms, 1 face) to 13 min (at most 128 atoms, 16 faces) on 16 vCPUs, summing to 32 min.", "r²SCAN single point, 45 runs: from 29 s (28 atoms, 54 k-points) to 16 min (168 atoms, 24 k-points, cell with vacuum) on 16 vCPUs (AMD EPYC), summing to 3.3 h.", "r²SCAN relaxation in a fixed cell, 4 runs (cell with vacuum): from 2.7 min (84 atoms, 4 k-points, 8 steps) to 13 min (140 atoms, 9 k-points, 11 steps) on 16 vCPUs (AMD EPYC), summing to 24 min.", "r²SCAN single point with band energies, 2 runs: 19 s (28 atoms, 30 k-points, bands at 1 k-point) and 15 min (140 atoms, 20 k-points, bands at 14 k-points, cell with vacuum) on 16 vCPUs (AMD EPYC).", "HSE06 single point with band energies (28 atoms, 30 k-points, bands at 3 k-points): 1.7 min on 32 vCPUs (AMD EPYC).", "HSE06 single point (84 atoms, 4 k-points, cell with vacuum): 3.6 h on 32 vCPUs (Intel Xeon).", "Together these used 186 vCPU-hours.", "These runs were for 12 cuts of its faces together."]}}